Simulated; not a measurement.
{"formula": "K2NiBr2Cl4", "space_group": "I4/mmm", "property": "orbital make-up of the electronic states", "method": {"name": "r²SCAN+U+rVV10 (U = 2.4 eV on Ni), with Löwdin's projections of the states", "program": "our DFT code", "known_error": "In our tests on eleven compounds of Cr to Ni, VASP's U, which acts on other orbitals than our DFT code's, gave the d states 1 to 9 points more of the valence edge, in one made the lowest empty state another band's, and moved the d states' centre up by up to 0.4 eV and the anion's p down by up to 0.6 in the five where those were compared, while another choice of orbitals often changes a share by 10 to 60% of itself."}, "notes": ["Our DFT code projects the states on free atoms' orbitals, made orthogonal by Löwdin's method, and our own script averages over energy, so counts and shares are approximate.", "A shell's centre is the mean energy of the middle 80% of its filled states, over all its element's atoms, and its marks are the means around their 10% and 90% points. Its count includes its share of the bonds, so a formally empty shell has one too.", "Energies are from the valence-band top, and states are counted down to −12 eV, or −17 for K 3p, Br 4p and Cl 3p. A shell may have gaps between its marks, so its centre is a mean and needn't be a level. Weight in a distant band can pull a mark far out, and the centre too.", "The U lowers the filled states of the shell that it acts on and raises the empty ones, so these figures depend on its size.", "The shares of the highest filled and the lowest empty state are means over any states that are degenerate with them. Those within 0.3 eV can differ, since a flatter band nearby can outweigh that state.", "The rest of the states lies in shells that aren't named, such as most elements' outer s, or in no orbital, as between the atoms. Most metals' empty p shells aren't projected on, so their neighbours' counts and shares take in part of that weight.", "These states are calculated without spin–orbit coupling, which would split Br 4p.", "The remaining notes are on the crystal's structure and ground state.", "In a compound of low-spin Fe, Co or Ni without moments, the gap in r²SCAN+U+rVV10 can be too wide as well as too narrow."], "values": {"filled_shells": {"K 3p": {"electrons_per_atom": 6.0, "centre_eV": -11.96, "lower_mark_eV": -12.0, "upper_mark_eV": -11.9}, "Ni 3d": {"electrons_per_atom": 8.3, "centre_eV": -3.75, "lower_mark_eV": -4.4, "upper_mark_eV": -1.8}, "Br 4p": {"electrons_per_atom": 5.4, "centre_eV": -1.64, "lower_mark_eV": -4.0, "upper_mark_eV": -0.5}, "Cl 3p": {"electrons_per_atom": 5.5, "centre_eV": -2.18, "lower_mark_eV": -4.3, "upper_mark_eV": -0.7}}, "shares_within_0.3_eV_of_the_valence_band_top_percent": {"Br 4p": 56, "Cl 3p": 44}, "shares_within_0.3_eV_of_the_conduction_band_bottom_percent": {"Ni 3d": 43, "Br 4p": 29, "Cl 3p": 25, "the rest": 3}, "shares_of_the_highest_filled_state_percent": {"Br 4p": 56, "Cl 3p": 43}, "shares_of_the_lowest_empty_state_percent": {"Ni 3d": 46, "Br 4p": 38, "Cl 3p": 12, "the rest": 4}}, "structure": {"cell": {"a": 6.882, "c": 9.51}, "sites": [["K", "4d", 0, 0.5, 0.25], ["Ni", "2a", 0, 0, 0], ["Br", "4e", 0, 0, 0.2514], ["Cl", "8h", 0.2287, 0.2287, 0]], "relaxed_in": "r²SCAN+U+rVV10 (U = 2.4 eV on Ni)", "starting_structure": "a calculated one from the Alexandria database"}, "ground_state": {"method": "r²SCAN+U+rVV10", "program": "our DFT code", "energy_above_hull_meV_per_atom": 148, "magnetic_order": "none"}, "notes_on_the_results": {"notes": ["The highest energy at which K 3p holds most of the states is −11.89 eV, and the next band begins 6.50 eV above that."]}, "run_times": {"this_property": ["Our DFT code, r²SCAN+U+rVV10 single point with density of states (9 atoms, 6×6×6 k-mesh, 12×12×12 k-mesh for the density of states): 32 s on 16 vCPUs (Intel Xeon)."]}}